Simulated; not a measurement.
{"material": "amorphous SiO₂/largely crystalline HfO₂ with an oxide layer of 50% Ga and 50% Mo", "family": "dipole layers between amorphous silica and largely crystalline hafnia", "design": {"dopant": "Ga", "codopant": "Mo", "share": 50}, "added_cations_1e14_per_cm2": {"Ga": 3.63, "Mo": 3.63}, "method": "Learned potentials made this structure. NEP89 quenched the two films, and PET-MAD relaxed them, and then, with every mass set to 25 u, melted the middle of the stack at 5000 K, held it at 3200 K for 4.5 ps, cooled it to 1400 K in 9 ps and then to 100 K, and relaxed it. r²SCAN at 500 eV (PAW, Γ point, dipole correction) then relaxed it for up to 12 steps, towards 0.12 eV/Å. Atoms tagged 0 stayed where the potentials put them, and those tagged 2 moved as one body. The undoped stacks' and crystalline oxides' values were calculated beforehand in the DFT code, with the same PAW files. A threshold shift is the vacuum step of a blank, which is the same stack with a layer of HfO₂, less this stack's.", "check_against_measurements": "This method missed its check: for six elements, differences between mean shifts were 0.32 V off, where 0.25 was allowed and predicting no change gives 0.44. That supports a large change's direction, and not its size. The other quantities are unchecked. No measured shift was compared for Ga. No measured shift was compared for Mo.", "limits": "There is no silicon channel, gate metal or fixed charge, and the layer was put at the interface by hand. The potentials have no explicit long-range electrostatics. PET-MAD's energies favour large dipoles more than r²SCAN's do, so it probably exaggerates differences between layers. The slab's free faces can set its gap. The melt's height is fixed by an assumed volume for each oxide, which the added thickness mostly repeats.", "note": "This is one small glass. Its step scatters from glass to glass by 0.6 to 1.2 V, depending on the layer, so only the mean of many is a prediction. A state's shares are as the DFT code divides it among the atoms, and another division would give other shares.", "zero_of_the_shifts": "The blank only adds HfO₂ to HfO₂, which should shift nothing, yet its vacuum step lies 0.26 ± 0.05 V from that of the stack with no layer, for an unknown cause. So the zero of these shifts is unsure by about that much, and those from the blank were mostly more negative than the measured ones.", "threshold_shift_of_all_cells_V": {"mean": -0.004, "standard_error": 0.075, "cells": 128, "mean_from_the_stack_with_no_layer": 0.261}, "r2SCAN": {"vacuum_step_hafnia_less_silica_eV": 0.053, "slab_gap_eV": 2.031, "highest_filled_state_shares": {"O": 0.95, "Si": 0.0, "Hf": 0.05, "Mo": 0.0, "Ga": 0.0}, "lowest_empty_state_shares": {"O": 0.4, "Si": 0.02, "Hf": 0.01, "Mo": 0.56, "Ga": 0.01}, "threshold_shift_V": -0.6, "largest_force_left_eV_per_angstrom": 0.056, "dopants": {"Ga": {"effective_coordination_number": 4.04, "oxygen_bond_angstrom": 1.867, "share_of_its_oxygens_on_Si": 0.47, "share_of_its_oxygens_on_Hf": 0.47}, "Mo": {"effective_coordination_number": 3.78, "oxygen_bond_angstrom": 1.77, "share_of_its_oxygens_on_Si": 0.13, "share_of_its_oxygens_on_Hf": 0.6}}, "Si_O_Si_bridges": 43, "oxygens_on_one_Si": 10, "O_O_bonds": 0}, "structure_from_the_learned_potentials": {"cell_angstrom": [10.5, 10.5, 30.0], "elements": "O O Si Si O O O O O Si O O O Si Si Si O O Si O Si O O Si O Si O Si O O O O O O O Si Si O Si O Si Si Si O O O Si Si O Si O O O O Si O O Si O O O O O O Si O O O O O Si O Hf O O O O Hf Hf Hf O O O O O Hf O Hf O Hf O O O O Hf Hf O O Hf O O O Hf Hf Hf O O O O Hf O O Hf O O Hf Hf O O O O O O O O Hf O Hf O O O O Hf O O O Hf Hf O Hf O O Hf O O O Mo Ga Mo O O O Mo O O O Ga O O Mo O O Ga O O O O O O Ga", "tags": "01011100010100111110101100111011011000000010000101000001101110110101001122121222111121212111222212121112122211222112112212211112111212212221121211111111111111111111111111", "positions_angstrom": [[4.548, 9.423, 6.449], [9.893, 3.624, 9.41], [1.286, 8.733, 9.058], [0.757, 2.815, 9.765], [3.654, 1.545, 13.738], [3.349, 1.448, 10.979], [8.358, 1.677, 8.619], [8.595, 7.397, 7.912], [8.01, 4.345, 7.724], [4.254, 6.757, 10.379], [7.079, 8.586, 5.959], [0.569, 2.278, 11.263], [4.397, 6.359, 8.836], [4.321, 5.8, 7.339], [5.443, 8.954, 12.054], [3.211, 0.742, 12.439], [8.894, 8.707, 10.164], [5.65, 3.899, 12.991], [9.338, 5.389, 11.726], [0.946, 1.65, 8.601], [9.358, 7.359, 9.356], [2.76, 8.645, 8.37], [5.858, 1.212, 9.825], [4.611, 4.355, 11.813], [8.089, 6.135, 5.733], [7.242, 4.876, 6.38], [7.023, 9.427, 11.859], [4.439, 2.022, 9.917], [4.242, 10.004, 12.322], [6.336, 0.711, 5.477], [4.901, 8.195, 10.722], [2.674, 6.475, 10.757], [6.229, 2.314, 7.516], [5.922, 10.136, 15.215], [0.475, 5.269, 11.774], [0.662, 1.818, 6.99], [0.393, 9.435, 6.383], [3.767, 2.085, 8.451], [6.037, 2.273, 5.919], [2.039, 2.406, 6.414], [8.977, 3.139, 8.188], [6.831, 1.205, 8.517], [0.057, 1.254, 12.377], [0.237, 0.528, 6.084], [6.647, 10.227, 7.896], [4.456, 2.57, 5.778], [3.451, 2.866, 7.033], [8.632, 9.395, 11.6], [1.895, 8.942, 5.941], [1.96, 5.051, 11.16], [9.952, 2.892, 6.905], [6.951, 3.549, 5.407], [3.434, 4.455, 7.316], [9.718, 8.455, 5.79], [8.378, 7.651, 6.325], [4.862, 3.467, 10.492], [1.878, 3.998, 9.9], [3.227, 8.516, 6.796], [7.772, 2.961, 14.659], [8.518, 3.921, 11.767], [1.516, 0.373, 12.65], [3.613, 6.975, 6.469], [1.74, 8.314, 13.722], [5.116, 5.813, 11.378], [6.135, 9.835, 6.398], [8.92, 6.131, 10.338], [0.512, 7.299, 9.234], [7.57, 7.971, 15.101], [0.296, 9.447, 7.996], [5.799, 5.492, 6.773], [6.044, 8.53, 14.895], [1.404, 9.314, 10.551], [1.543, 0.144, 23.063], [5.378, 8.899, 22.584], [7.048, 1.61, 12.392], [0.175, 0.148, 24.536], [1.37, 6.812, 20.842], [9.38, 1.894, 24.163], [1.543, 7.145, 23.062], [9.38, 8.893, 24.166], [3.329, 2.23, 16.398], [2.912, 6.811, 18.808], [1.4, 0.159, 20.897], [0.425, 5.393, 18.724], [5.423, 7.148, 24.542], [6.314, 5.479, 20.189], [8.235, 0.144, 24.592], [1.806, 8.778, 20.156], [2.655, 1.894, 22.78], [10.066, 5.178, 20.528], [9.391, 3.176, 20.44], [1.241, 4.287, 16.218], [0.176, 7.147, 24.537], [8.235, 3.645, 24.59], [4.128, 8.893, 24.167], [6.792, 7.145, 23.068], [3.806, 8.833, 20.195], [0.128, 5.4, 22.579], [6.658, 6.565, 17.084], [7.903, 1.895, 22.78], [10.422, 7.008, 15.433], [10.407, 9.489, 16.733], [10.136, 5.525, 16.876], [1.543, 3.645, 23.063], [5.732, 8.959, 20.223], [8.234, 7.144, 24.593], [5.424, 0.146, 24.541], [7.904, 5.396, 22.779], [10.202, 8.732, 19.376], [7.659, 1.965, 20.258], [7.906, 8.894, 22.78], [5.424, 3.646, 24.542], [4.127, 5.394, 24.168], [9.439, 0.313, 11.631], [2.078, 9.247, 18.288], [4.128, 1.893, 24.169], [3.849, 8.435, 17.715], [6.554, 7.313, 21.011], [0.129, 8.899, 22.58], [5.377, 5.399, 22.585], [5.577, 7.31, 18.716], [0.175, 3.646, 24.535], [2.983, 3.645, 24.59], [8.565, 6.539, 17.383], [9.482, 0.857, 19.356], [6.951, 3.518, 16.746], [6.988, 2.025, 18.424], [6.792, 0.144, 23.069], [6.811, 0.174, 20.82], [8.516, 0.861, 16.516], [6.713, 3.59, 20.911], [2.983, 0.144, 24.591], [6.634, 0.416, 17.097], [0.128, 1.899, 22.578], [2.656, 8.895, 22.776], [7.817, 9.334, 18.119], [9.379, 5.394, 24.165], [6.792, 3.645, 23.068], [5.377, 1.9, 22.584], [1.595, 8.636, 15.662], [8.32, 5.727, 20.07], [2.982, 7.144, 24.59], [0.546, 1.944, 20.393], [2.655, 5.395, 22.778], [2.787, 4.136, 18.32], [5.287, 9.928, 18.26], [7.33, 3.147, 12.964], [9.092, 7.386, 14.224], [1.785, 2.756, 16.957], [8.76, 6.023, 13.077], [3.226, 9.89, 15.954], [1.434, 3.824, 20.818], [9.512, 9.832, 18.222], [5.287, 7.833, 16.15], [4.174, 5.097, 20.346], [5.734, 1.951, 16.147], [4.229, 0.852, 15.336], [0.702, 1.668, 16.049], [5.491, 8.104, 13.435], [2.606, 5.292, 19.612], [9.923, 1.886, 13.686], [1.359, 2.071, 18.596], [1.022, 8.941, 12.265], [6.42, 4.804, 18.258], [9.064, 3.736, 16.605], [6.467, 5.116, 15.757], [2.66, 7.322, 16.431], [3.037, 4.384, 12.219], [9.58, 8.615, 12.75], [9.452, 2.078, 15.508]]}, "structure_after_r2SCAN": {"cell_angstrom": [10.5, 10.5, 30.0], "elements": "O O Si Si O O O O O Si O O O Si Si Si O O Si O Si O O Si O Si O Si O O O O O O O Si Si O Si O Si Si Si O O O Si Si O Si O O O O Si O O Si O O O O O O Si O O O O O Si O Hf O O O O Hf Hf Hf O O O O O Hf O Hf O Hf O O O O Hf Hf O O Hf O O O Hf Hf Hf O O O O Hf O O Hf O O Hf Hf O O O O O O O O Hf O Hf O O O O Hf O O O Hf Hf O Hf O O Hf O O O Mo Ga Mo O O O Mo O O O Ga O O Mo O O Ga O O O O O O Ga", "tags": "01011100010100111110101100111011011000000010000101000001101110110101001122121222111121212111222212121112122211222112112212211112111212212221121211111111111111111111111111", "positions_angstrom": [[4.548, 9.423, 6.449], [9.913, 3.632, 9.391], [1.286, 8.733, 9.058], [0.8, 2.853, 9.73], [3.856, 1.54, 13.652], [3.398, 1.456, 10.953], [8.358, 1.677, 8.619], [8.595, 7.397, 7.912], [8.01, 4.345, 7.724], [4.316, 6.777, 10.375], [7.079, 8.586, 5.959], [0.687, 2.305, 11.221], [4.397, 6.359, 8.836], [4.321, 5.8, 7.339], [5.577, 8.956, 11.979], [3.336, 0.724, 12.4], [8.956, 8.748, 10.117], [5.701, 3.869, 12.933], [9.401, 5.389, 11.698], [0.946, 1.65, 8.601], [9.366, 7.37, 9.352], [2.76, 8.645, 8.37], [5.868, 1.205, 9.817], [4.665, 4.356, 11.775], [8.089, 6.135, 5.733], [7.242, 4.876, 6.38], [7.15, 9.455, 11.818], [4.468, 2.036, 9.9], [4.361, 9.988, 12.235], [6.336, 0.711, 5.477], [5.031, 8.196, 10.645], [2.73, 6.519, 10.76], [6.229, 2.314, 7.516], [6.19, 10.098, 15.044], [0.534, 5.28, 11.708], [0.662, 1.818, 6.99], [0.393, 9.435, 6.383], [3.767, 2.085, 8.451], [6.037, 2.273, 5.919], [2.039, 2.406, 6.414], [8.977, 3.139, 8.188], [6.831, 1.205, 8.517], [0.21, 1.262, 12.326], [0.237, 0.528, 6.084], [6.647, 10.227, 7.896], [4.456, 2.57, 5.778], [3.451, 2.866, 7.033], [8.758, 9.415, 11.571], [1.895, 8.942, 5.941], [2.02, 5.076, 11.109], [9.952, 2.892, 6.905], [6.951, 3.549, 5.407], [3.434, 4.455, 7.316], [9.718, 8.455, 5.79], [8.378, 7.651, 6.325], [4.911, 3.49, 10.432], [1.914, 4.047, 9.824], [3.227, 8.516, 6.796], [7.883, 2.832, 14.516], [8.587, 3.935, 11.719], [1.649, 0.384, 12.614], [3.613, 6.975, 6.469], [1.992, 8.331, 13.612], [5.172, 5.818, 11.354], [6.135, 9.835, 6.398], [8.927, 6.158, 10.34], [0.512, 7.299, 9.234], [7.799, 7.956, 14.95], [0.296, 9.447, 7.996], [5.799, 5.492, 6.773], [6.277, 8.494, 14.751], [1.441, 9.349, 10.518], [1.852, 0.034, 22.829], [5.687, 8.789, 22.35], [7.138, 1.617, 12.207], [0.484, 0.038, 24.302], [1.663, 6.705, 20.624], [9.689, 1.784, 23.929], [1.852, 7.035, 22.828], [9.689, 8.783, 23.932], [3.584, 2.209, 16.209], [3.19, 6.708, 18.624], [1.699, 0.055, 20.656], [0.67, 5.319, 18.522], [5.732, 7.038, 24.308], [6.574, 5.375, 20.0], [8.544, 0.034, 24.357], [2.058, 8.678, 19.93], [2.964, 1.784, 22.545], [10.308, 5.067, 20.322], [9.674, 3.075, 20.234], [1.475, 4.237, 15.98], [0.485, 7.037, 24.302], [8.544, 3.535, 24.356], [4.437, 8.783, 23.933], [7.101, 7.035, 22.834], [4.063, 8.725, 19.95], [0.437, 5.29, 22.344], [6.884, 6.457, 16.886], [8.212, 1.785, 22.546], [10.72, 6.966, 15.295], [10.675, 9.446, 16.54], [10.406, 5.442, 16.685], [1.852, 3.535, 22.828], [6.004, 8.853, 20.053], [8.544, 7.034, 24.358], [5.733, 0.036, 24.306], [8.213, 5.286, 22.545], [10.469, 8.626, 19.152], [7.944, 1.857, 20.076], [8.215, 8.784, 22.546], [5.733, 3.536, 24.308], [4.436, 5.284, 23.934], [9.569, 0.324, 11.617], [2.317, 9.106, 18.044], [4.437, 1.783, 23.935], [4.148, 8.335, 17.571], [6.861, 7.207, 20.791], [0.438, 8.789, 22.345], [5.686, 5.289, 22.35], [5.84, 7.2, 18.539], [0.484, 3.536, 24.3], [3.292, 3.535, 24.356], [8.794, 6.425, 17.114], [9.753, 0.746, 19.176], [7.169, 3.429, 16.589], [7.262, 1.925, 18.246], [7.102, 0.034, 22.834], [7.116, 0.052, 20.608], [8.782, 0.759, 16.364], [7.007, 3.486, 20.689], [3.292, 0.034, 24.356], [6.9, 0.315, 16.958], [0.437, 1.789, 22.343], [2.966, 8.785, 22.542], [8.083, 9.204, 17.894], [9.688, 5.284, 23.93], [7.1, 3.535, 22.834], [5.686, 1.79, 22.35], [1.9, 8.586, 15.575], [8.583, 5.61, 19.822], [3.291, 7.034, 24.355], [0.837, 1.843, 20.173], [2.964, 5.285, 22.544], [2.999, 4.073, 18.102], [5.581, 9.827, 18.111], [7.386, 3.123, 12.873], [9.342, 7.373, 14.168], [2.048, 2.729, 16.761], [8.891, 6.002, 13.076], [3.532, 9.844, 15.812], [1.719, 3.725, 20.589], [9.764, 9.743, 18.023], [5.547, 7.78, 16.0], [4.437, 4.956, 20.118], [5.96, 1.86, 16.027], [4.501, 0.811, 15.216], [0.972, 1.61, 15.872], [5.648, 8.062, 13.324], [2.86, 5.201, 19.43], [10.099, 1.933, 13.612], [1.612, 2.001, 18.381], [1.151, 8.938, 12.23], [6.65, 4.71, 18.07], [9.295, 3.65, 16.414], [6.66, 5.009, 15.572], [2.984, 7.236, 16.243], [3.086, 4.377, 12.151], [9.741, 8.596, 12.668], [9.712, 2.022, 15.425]]}, "run_times": ["melt and quench of 2 cells with the learned potential PET-MAD, 64 runs (170 atoms): 2,516 to 6,238 s each on 4 vCPUs (AMD EPYC, Intel Xeon).", "r²SCAN relaxation, 128 runs (170 atoms): 104 to 777 s each on 16 vCPUs (AMD EPYC, Intel Xeon).", "HSE06 single point, 4 runs (170 atoms): 717 to 987 s each on 16 vCPUs (AMD EPYC, Intel Xeon)."]}